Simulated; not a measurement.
{"formula": "Cu3PSe4", "space_group": "Pmn2_1", "property": "point defect", "of": {"defect": "Zn on Cu's site", "site": ["Cu", "2a", 0, 0.1539, 0]}, "method": {"name": "r²SCAN supercell at one k-point, searched from several starting structures in PBEsol, corrected for its size, and set against HSE06's band edges", "program": "VASP 6.6.1, with our DFT code for the band edges and the permittivity, and pydefect 0.10.1 for the correction", "known_error": "Twenty donors' levels were 0.15 eV from measured ones on average, but the seven deeper than 0.1 eV were 0.4 off and the worst 1.4; formation energies were 0.5 eV off for Schottky and Frenkel pairs, nearly all in halides, and a like calculation of neutral oxygen vacancies was 0.8 eV off."}, "notes": ["Only the nearest neighbours are listed, so longer bonds may be left out.", "The remaining notes are on the crystal's structure and ground state.", "r²SCAN puts Cu's and Ag's filled d levels too high, so such a compound's gap is typically 0.6 to 1.1 eV too narrow, and can close."], "caution": "Some of these results are doubtful; see the notes after them.", "values": {"host_band_gap_eV": 1.06, "stable_charges": null, "transition_levels": [{"charges": "+1/0", "above_valence_band_eV": null, "below_conduction_band_eV": null}], "formation_energy_with_fermi_level_at_valence_band_top_eV": {"+1": 0.35, "0": null}, "formation_energy_with_fermi_level_in_mid_gap_eV": 0.88, "growth_for_these_energies": {"favours_the_defect": "most", "chemical_potentials_from_elements_at_0_K_eV": {"Zn": -1.61, "Cu": -0.39}, "in_equilibrium_with": ["solid PSe from the Materials Project", "solid ZnSe from the Materials Project"]}, "unpaired_electrons": {"+1": 0, "0": 1}}, "structure": {"cell": {"a": 7.675, "b": 6.668, "c": 6.377}, "sites": [["Cu", "2a", 0, 0.1539, 0], ["Cu", "4b", 0.2465, 0.3242, 0.4897], ["P", "2a", 0, 0.8275, 0.4989], ["Se", "2a", 0, 0.1453, 0.623], ["Se", "2a", 0, 0.8214, 0.1423], ["Se", "4b", 0.2427, 0.6639, 0.6168]], "relaxed_in": "r²SCAN", "starting_structure": "a measured one from the Crystallography Open Database"}, "ground_state": {"method": "r²SCAN", "program": "our DFT code", "energy_above_hull_meV_per_atom": 0, "magnetic_order": "none"}, "notes_on_the_results": {"notes": ["Charges from +1 to −1 were calculated, in a supercell of 64 atoms whose images lie 12.0 Å apart. There, at one mean-value k-point, away from Γ, VASP relaxed nine defect structures with PBEsol, and then, with r²SCAN, the best at each charge that the defect held. A relaxation stops, often at its first step in the second functional, once it is predicted to gain under 4 meV more in the first or 8 meV in the second, and that gain is counted. One that runs out of steps may have up to 50 meV left. The size correction (after Kumagai and Oba) uses a static permittivity of 12.3 to 13.1 by axis, from our DFT code's perturbation theory with r²SCAN. That functional gives this crystal a direct gap of only 0.34 eV, so the permittivity is a rough one, from a coarse k-mesh that avoids the points of high symmetry. Of two sites it is on the one that is lowest at a charge of +1, by 0.01 eV in PBEsol. Its other charges were started only there, and on another site its levels may differ.", "Aligned by the mean electrostatic potential, HSE06's valence-band top lies 0.53 eV below r²SCAN's, and its conduction-band bottom 0.20 eV above r²SCAN's, whose gap is 0.34 eV with the supercell's settings. Unless it is said below, a deep level stays put while those edges move, so its depth changes by that edge's shift.", "At a charge of +1, it has 4 Se at 2.45 to 2.52 Å, where Cu had 4 Se at 2.40 to 2.44 Å. At a charge of −1, it has 4 Se at 2.38 to 2.46 Å, where Cu had 4 Se at 2.40 to 2.44 Å.", "The following capture's numbers are only for information, and aren't settled, since the energy of one of its two charges isn't. At a charge of −1 the defect can capture a hole from the valence-band top, which frees 0.72 eV. The atoms then move, by 4.5 amu^½ Å in mass-weighted distance, and give 0.25 eV to phonons, so the emission peaks at 0.46 eV. By the forces that set off that motion, the phonons' mean energy is 19 meV, and so the Huang–Rhys factor is 14. That makes the band 0.16 eV wide at half its height in the cold, and 0.27 eV at 300 K. The two states' parabolas cross 0.21 eV up, which is the classical barrier to capture without light. Any error in HSE06's gap passes into these energies. This capture is at the level (0/−1), 0.72 eV above the valence-band top and 0.35 eV below the conduction-band bottom. That isn't among the levels above, since the state at a charge of 0 misses being stable by 0.14 eV where it comes nearest. In that state, with one unpaired electron and 55% of the atoms' spin on two P and four Se, it has 4 Se at 2.42 to 2.48 Å, where Cu had 4 Se at 2.40 to 2.44 Å.", "Not every starting structure settled in the search for a distortion that traps an electron at a charge of +1, so a lower state at a charge of 0 may have been missed.", "The charge 0 misses being stable by 0.14 eV. But its electron is taken to move with the conduction-band bottom from r²SCAN to HSE06, which adds 0.20 eV, while those at −1 aren't, in much the same structure. So it may be stable, and its energy and levels aren't settled. Whether a charge more negative than 0 is stable isn't known, since that turns on an energy that this method can't give.", "These numbers aren't settled, and are only for information. The charges that came out stable are +1 and −1. With the Fermi level at the valence-band top, the formation energy came out at 1.35 eV at a charge of 0 and 2.06 eV at −1. Counted from the valence-band top, the runs put the level (+1/−1) at 0.86 eV."]}, "run_times": {"this_property": ["Our DFT code, r²SCAN single point (16 atoms, 36 k-points): 10 s on 4 vCPUs (AMD EPYC).", "Our DFT code, HSE06 single point with band energies (16 atoms, 54 k-points, bands at 3 k-points): 4.8 min on 16 vCPUs (AMD EPYC).", "Our DFT code, r²SCAN single point with band energies (16 atoms, 64 k-points, bands at 4 k-points): 28 s on 4 vCPUs (AMD EPYC).", "Our DFT code, r²SCAN DFPT permittivity and Born charges with their ground state (16 atoms, 36 k-points): 5.7 min on 16 vCPUs (AMD EPYC).", "Our DFT code, r²SCAN DFPT Γ-point phonons with their ground state (16 atoms, 36 k-points): 51 min on 16 vCPUs (AMD EPYC).", "pydefect, finite-size charge corrections, 9 runs: 2 to 3 s each on 4 vCPUs (AMD EPYC), summing to 21 s.", "Its runs, timed or not, include those on the perfect crystal, and any on an element, but not those behind its hull of competing phases."]}}